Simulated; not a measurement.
{"formula": "BaCa2Zn2", "space_group": "Cmmm", "property": "Bader charges", "method": {"name": "r²SCAN, with Bader's analysis of the density", "program": "our DFT code", "known_error": "In our tests on over 100 crystals, our DFT code's and VASP's mean charges of an element differed by 0.01 e in the median, and by about 0.3 e at most, in perchlorates, where our DFT code's match a calculation with all the electrons."}, "notes": ["A Bader charge is not an oxidation state: in a salt it's usually smaller, and in an alloy it also counts how the atoms share the space.", "Our own script averages the atoms' charges, and gives any maximum of the density on a bond between two like atoms of a non-metal or metalloid to those atoms.", "Electrons between the atoms, as in an electride, count as an atom's unless the density has a maximum there."], "structure": {"cell": {"a": 4.487, "b": 16.799, "c": 4.446}, "sites": [["Ba", "2a", 0, 0, 0], ["Ca", "4j", 0, 0.339, 0.5], ["Zn", "4i", 0, 0.2103, 0]], "relaxed_in": "r²SCAN", "starting_structure": "a calculated one from the Alexandria database"}, "values": {"mean_charges_e": {"Ba": 0.72, "Ca": 0.96, "Zn": -1.31}, "mean_basin_volumes_Å3": {"Ba": 43.0, "Ca": 25.5, "Zn": 36.8}}, "ground_state": {"method": "r²SCAN", "program": "our DFT code", "energy_above_hull_meV_per_atom": 22, "magnetic_order": "none"}, "run_times": {"this_property": ["Our DFT code, r²SCAN single point with Bader charges (5 atoms, 512 k-points): 19 s on 4 vCPUs (AMD EPYC)."]}}